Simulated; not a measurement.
{"formula": "K2AsBr5", "space_group": "I4mm", "property": "electric field gradients and quadrupole couplings", "method": {"name": "r²SCAN+rVV10", "program": "dft", "known_error": "In our tests on 74 crystals, 83 quadrupole couplings of various elements lay typically 10% from the measured ones, and within 25% four times in five, though small ones can be far off."}, "notes": ["The gradients are for atoms at rest. Vzz is the tensor's principal value of largest size. A coupling is the size of eQVzz/h, for the isotope's tabulated quadrupole moment Q (Stone, IAEA, INDC(NDS)-0833, 2021). A site's number counts its element's sites in the structure's order.", "The remaining notes are on the crystal's structure and ground state.", "The gap of a halide in r²SCAN+rVV10 is typically 25 to 35% too narrow, by our tests."], "values": {"sites": {"K": {"Vzz_1e21_V_per_m2": 0.28, "asymmetry": 0.47, "isotope": "39K", "quadrupole_coupling_size_MHz": 0.405, "highest_NQR_line_MHz": 0.21}, "As": {"Vzz_1e21_V_per_m2": -8.97, "asymmetry": 0.0, "isotope": "75As", "quadrupole_coupling_size_MHz": 67.4, "highest_NQR_line_MHz": 33.7}, "Br1": {"Vzz_1e21_V_per_m2": 60.4, "asymmetry": 0.0, "Vzz_axis": "along c (towards a neighbouring As)", "isotope": "79Br", "quadrupole_coupling_size_MHz": 451, "highest_NQR_line_MHz": 225}, "Br2": {"Vzz_1e21_V_per_m2": 25.9, "asymmetry": 0.04, "Vzz_axis": "at right angles to c (towards a neighbouring As)", "isotope": "79Br", "quadrupole_coupling_size_MHz": 193, "highest_NQR_line_MHz": 96.7}}}, "structure": {"cell": {"a": 7.727, "c": 8.963}, "sites": [["K", "4b", 0, 0.5, 0], ["As", "2a", 0, 0, 0.2444], ["Br", "2a", 0, 0, 0.9842], ["Br", "8c", 0.2425, 0.2425, 0.2503]], "relaxed_in": "r²SCAN+rVV10", "starting_structure": "a calculated one from the Alexandria database"}, "ground_state": {"method": "r²SCAN+rVV10", "program": "dft", "energy_above_hull_meV_per_atom": 35, "magnetic_order": "none"}, "notes_on_the_results": {"notes": ["By Löwdin's projections, Br1's p orbital along the axis of Vzz holds 1.34 electrons, and the two across it 1.93 each on average; Br2's p orbital along the axis of Vzz holds 1.63 electrons, and the two across it 1.94 each on average. These counts move charge from anions to cations, so they compare only between sites with like neighbours, and to about 0.03 electron. In our tests such counts followed large changes of a gradient, but not always those of about 10%."]}, "run_times": {"this_property": ["r²SCAN+rVV10 single point with electric field gradients (8 atoms, 192 k-points): 26 s on 4 vCPUs (Intel Xeon).", "r²SCAN+rVV10 single point (8 atoms, 192 k-points): 32 s on 4 vCPUs (Intel Xeon).", "Together these used 3.9 vCPU-minutes."]}}